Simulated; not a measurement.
{"formula": "CsV5Se8", "space_group": "C2/m", "property": "magnetic ground state among collinear orders", "method": {"name": "r²SCAN", "program": "dft", "known_error": "On metals of V to Ni other than oxides and halides in our tests, it told rightly whether a magnet has a net moment or is an antiferromagnet in 82 of 96, made strong magnets' net moments 14% too large on average, and gave moments to 13 of 22 that have no magnetic order. Its competing phases and elements may have used one too. Put on one zero, their energies agreed within 0.13 meV per atom in nine of ten, but about one magnetic run in fifty ended in another state."}, "notes": ["The moments are spins alone, and a site's is that within a sphere whose radius is about 0.4 of its atom's shortest bond.", "A label such as V1 counts that element's sites, in the structure's order.", "The polarisation is averaged over about 0.1 eV.", "Without a U, r²SCAN can turn an insulating sulfide or selenide with moments into a metal, as r²SCAN did GaV₄S₈ in our tests, though most such metals had no gap in HSE06 either.", "r²SCAN can give a metal moments that are too large, or that the real one lacks, and can choose the wrong order.", "r²SCAN's large moments on V made several metals' volumes over 5% too large in our tests."], "caution": "Some of these results are doubtful; see the notes after them.", "structure": {"cell": {"a": 18.707, "b": 3.689, "c": 9.27, "beta": 103.65}, "sites": [["Cs", "2a", 0, 0, 0], ["V", "2d", 0, 0.5, 0.5], ["V", "4i", 0.1525, 0, 0.4959], ["V", "4i", 0.2063, 0, 0.8363], ["Se", "4i", 0.0713, 0, 0.6677], ["Se", "4i", 0.2605, 0, 0.3473], ["Se", "4i", 0.3321, 0, 0.0105], ["Se", "4i", 0.4101, 0, 0.6675]], "relaxed_in": "r²SCAN", "starting_structure": "a calculated one from the Materials Project"}, "values": {"magnetic_order": "ferromagnetic", "kind_of_order_is_decided_in_this_method": true, "net_moment_μB_per_formula_unit": 10.0, "magnetisation_T": 0.37, "site_moments_μB": {"V1": 1.83, "V2": 1.83, "V3": 1.93, "Se1": -0.1, "Se2": -0.09, "Se3": -0.09, "Se4": -0.12}, "spin_polarisation_at_fermi_level_percent": 100, "whole_band_gap_of_the_insulating_spin_eV": 1.11, "list_of_orders": [{"order": "parallel spins", "energy_meV_per_magnetic_atom": 0}, {"order": "spins opposed in none of the V2–V3 pairs at 3.08 Å, none of the V1–V2 pairs at 3.41 Å, none of the V3–V3 pairs at 3.60 Å, all of the V2–V2 pairs at 4.07 Å and none of the V1–V3 pairs at 4.73 Å", "energy_meV_per_magnetic_atom": 14.5}, {"order": "spins opposed in none of the V2–V3 pairs at 3.08 Å, none of the V1–V2 pairs at 3.41 Å, all of the V3–V3 pairs at 3.60 Å, none of the V2–V2 pairs at 4.07 Å and none of the V1–V3 pairs at 4.73 Å", "energy_meV_per_magnetic_atom": 15.5}, {"order": "spins opposed in all of the V2–V3 pairs at 3.08 Å, none of the V1–V2 pairs at 3.41 Å, none of the V3–V3 pairs at 3.60 Å, all of the V2–V2 pairs at 4.07 Å and all of the V1–V3 pairs at 4.73 Å", "energy_meV_per_magnetic_atom": 30}]}, "ground_state": {"method": "r²SCAN", "program": "dft", "energy_above_hull_meV_per_atom": 4}, "notes_on_the_results": {"notes": ["By their coarse meshes of k-points, the list's energies can be several meV off.", "This is the lowest state found from 28 collinear starts. The list's distances and energies, per V, are from rougher runs with fewer k-points, on the structure relaxed from parallel spins. With the two compared states relaxed and with the full k-points, the best other state lies 13.9 meV per V higher. The list leaves out further states, from +29 up.", "It is a half-metal, with its gap in the minority spin."]}}